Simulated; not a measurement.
{"formula": "Ba2LaAu", "space_group": "P4mm", "property": "orbital make-up of the electronic states", "method": {"name": "r²SCAN, with Löwdin's projections of the states", "program": "our DFT code", "known_error": "In our tests on 61 crystals, our DFT code and VASP agreed within 0.05 eV on a centre and 1 point on a share nine times in ten, but another choice of orbitals often changes a share by 10 to 60% of itself, and typically moves a centre by 0.1 eV, or by 0.3 for an early metal's d and 0.7 for a metal's p."}, "notes": ["Our DFT code projects the states on free atoms' orbitals, made orthogonal by Löwdin's method, and our own script averages over energy, so counts and shares are approximate.", "The values leave out spin–orbit coupling.", "The remaining notes are on the crystal's structure and ground state.", "r²SCAN can give a metal moments that are too large, or that the real one lacks, and can choose the wrong order."], "caution": "The crystal's structure or ground state is in some doubt; see the notes after the results.", "structure": {"cell": {"a": 3.984, "c": 10.864}, "sites": [["Ba", "1a", 0, 0, 0], ["Ba", "1b", 0.5, 0.5, 0.358], ["La", "1a", 0, 0, 0.6721], ["Au", "1b", 0.5, 0.5, 0.7963]], "relaxed_in": "r²SCAN", "starting_structure": "a calculated one from the Alexandria database"}, "values": {"filled_shells": null, "shares_at_the_fermi_level_percent": null}, "ground_state": {"method": "r²SCAN", "program": "our DFT code", "energy_above_hull_meV_per_atom": 74, "magnetic_order": "ferromagnetic", "kind_of_order_is_decided_in_this_method": false}, "notes_on_the_results": {"notes": ["A run for this analysis departs from the ground state's: a moment differs by 0.65 μB. So one of the two isn't converged, or they are in different states. For that reason its figures, which follow, don't count as the crystal's values. Filled states per atom, of the shells that this analysis covers, with their centre, and in brackets their mean energies around the 10% and the 90% mark: Ba 5p, 6.0 electrons at −14.53 eV (−14.86 to −14.28); La 5d, 2.4 electrons at −1.61 eV (−4.94 to −0.16); La 4f, 0.1 electrons at −2.01 eV (−4.96 to −0.07); Au 5d, 9.6 electrons at −4.80 eV (−5.10 to −4.47). Energies are from the Fermi level, and states are counted down to −12 eV, or −17 for Ba 5p and La 5d. A shell may have gaps between its marks, and a little weight in a distant band can pull either one far out. The d shell of La is wide enough to take in part of its neighbours' states, so its count can be too high. The f shell of La is empty in the free atom, so what is counted in it is mixed in from other states, and depends much on the projection.", "A run for this analysis departs from the ground state's: a moment differs by 0.65 μB. So one of the two isn't converged, or they are in different states. For that reason its figures, which follow, don't count as the crystal's values. States at the Fermi level, per eV and per atom of each element: Ba 5d 0.851, La 5d 0.945, La 4f 0.113 and Au 5d 0.066. So the states there are 50% Ba 5d, 28% La 5d, 3% La 4f, 2% Au 5d and 18% in other orbitals. The d shells of Ba and La are wide enough to take in part of their neighbours' states, so their shares can be too high. The f shell of La is empty in the free atom, so its share depends much on the projection. All the states, of both spins, per eV and atom: 0.859 at the Fermi level. Below it they average 1.167 over 0.3 eV and 0.917 over 1.5 eV, and above it 1.277 and 1.660. Averaged over about 0.1 eV, the curve that gives those means has 1.389 at its own Fermi level, so the figures at the Fermi level depend much on how the states are smeared and sampled. Within 1.5 eV of the Fermi level, and averaged over about 0.1 eV, that density is highest (5.20) at the upper end of that range. It is lowest (0.34) at the lower end of that range.", "The remaining notes are on the crystal's structure and ground state.", "The magnetic order is undecided, since no order with opposed spins was tried."]}, "run_times": {"this_property": ["Our DFT code, r²SCAN single point with density of states, 8 runs (4 atoms, 1,734-point k-mesh for the density of states, spin-polarised): from 60 s (324 k-points) to 3.0 min (980 k-points) on 16 vCPUs (Intel Xeon), summing to 15 min.", "Of these, the runs added for the analysis of the shells (methods run: r²SCAN) used 2.1 vCPU-hours.", "Of these, the runs added for the analysis of the Fermi level (methods run: r²SCAN) used 1.9 vCPU-hours.", "A calculation may also rest on runs that weren't added for it."]}}